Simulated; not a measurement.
{"formula": "FeAlCrO4", "space_group": "C2/c", "property": "band gap", "method": {"name": "HSE06, without phonons or spin–orbit coupling", "program": "dft", "known_error": "In our tests on 44 magnetic insulators of 3d metals, HSE06 missed the measured gap, mostly an edge of absorption, by 0.7 eV on average, and was usually too wide."}, "notes": ["The least direct gap is taken within one spin.", "HSE06's band edges were sought on its k-mesh, at points where the ground state's bands lie at or near their edges, and where its own levels pointed to a narrower gap. So a place that symmetry doesn't fix is usually taken from those bands, and is only rough.", "Excitations within a partly filled d shell can absorb light far below this gap.", "Coordinates of k are in the reciprocal axes of the conventional cell.", "The remaining notes are on the crystal's structure and ground state.", "r²SCAN+U can choose the wrong magnetic order, or give one to a crystal that really has none.", "With a U, an order of the d orbitals can distort a crystal far more than it really does."], "structure": {"cell": {"a": 8.212, "b": 8.219, "c": 5.785, "beta": 133.56}, "sites": [["Fe", "4e", 0, 0.3827, 0.25], ["Al", "4a", 0, 0, 0], ["Cr", "4c", 0.25, 0.25, 0], ["O", "8f", 0.004, 0.2309, 0.5265], ["O", "8f", 0.2136, 0.008, 0.9598]], "relaxed_in": "r²SCAN+U (U = 2.5 eV on Fe and 1 eV on Cr)", "starting_structure": "a calculated one from the Materials Project"}, "values": {"band_gap_eV": 2.84, "gap_type": "indirect", "valence_top_at": "near k = (0.43, 0.22, 0.21)", "conduction_bottom_at": "zone-boundary point k = (0, 1, 0)", "least_direct_gap_eV": 2.93, "least_direct_gap_at": "zone-boundary point k = (0, 1, 0)", "sizes_of_the_largest_moments_within_atomic_spheres_μB": {"Fe": 3.32, "Cr": 2.46}}, "ground_state": {"method": "r²SCAN+U", "program": "dft", "energy_above_hull_meV_per_atom": 0, "band_gap_eV": 2.06, "magnetic_order": "ferrimagnetic"}, "notes_on_the_results": {"notes": ["Both edges belong to the minority spin.", "The remaining notes are on the crystal's structure and ground state.", "The crystal's relaxation began in space group Imma with 14 atoms in the primitive cell, and didn't keep that symmetry."]}, "run_times": {"this_property": ["HSE06 single point with band energies (14 atoms, 48 k-points, bands at 6 k-points, spin-polarised): 60 s on 16 vCPUs (AMD EPYC)."]}}